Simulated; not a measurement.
{"material": "rutile TiO₂ with 2 Ga for Ti and 1 O vacancy in 8 formula units, in the lowest arrangement found, stress-free", "wanted": "its energy against competing phases", "series": ["rutile TiO₂ with 2 M for Ti and 1 O vacancy in 8 formula units, in the lowest arrangement found, stress-free: M changes", "rutile TiO₂ with n times 2 Ga for Ti and 1 O vacancy, in the lowest arrangement found, stress-free: the share changes", "rutile TiO₂ with 2 Ga for Ti in 8 formula units, made neutral, in the lowest arrangement found, stress-free: what makes it neutral changes"], "method": "Plane-wave PAW DFT in VASP 6.6.1 (a patched build, r10 and r13), at 0 K and without spin, in a neutral periodic cell, Ti₆Ga₂O₁₅. It has a cutoff of 600 eV, mostly the GW potentials, a correction for Pulay stress, and 16 k-points, moved a quarter of a step off Γ. The learned potential PET-MAD relaxed all 16 distinct arrangements of the added and missing atoms. It then searched for distortions from 190 shaken starts, and PBEsol relaxed its lowest 6 minima and went on from the lowest. The arrangements had two searches, of which the second and longer favoured symmetric ones, and replaced the first only if PBEsol put it 3 meV per formula unit lower. As the cell repeats, its added Ga atoms form endless rows of sites under 4.7 Å apart. Each functional relaxed the atoms and the lattice itself, and went on downhill wherever a vibration at Γ was unstable, alone or with a strain, whose stiffness was taken from the learned potential. So only distortions with this cell's period were tried. PBEsol then relaxed the cell again from the forms into which a field of 1 MV/cm, in any functional, had switched it while storing under a quarter of its work. None ended in another form of this phase that was clearly lower. Each other phase has its own search and relaxations, in a cell and on a k-mesh of its own. The α-PbO₂-type and brookite cells had no test of their vibrations in DFT. For the brookite cell, each functional relaxed PBEsol's lowest form and at least one other, which PBEsol put within 20 meV per formula unit of its lowest, or within 5 meV for each 1% less volume, and which was over 2% denser or the first search's lowest. Each kept its own lowest that was still that phase. In r²SCAN+rVV10 and the LDA the kept form came from a start that PBEsol had put higher. The other functionals then relaxed each such form too, and took it if it was lower and still that phase. HSE06's energies are for the r²SCAN+rVV10 structures, as PBEsol's on a fine k-mesh plus the hybrid's change from it on a coarse one. For the brookite cell it has the lower of two: on the form that r²SCAN+rVV10 kept, and on that functional's relaxation of the one that PBEsol had chosen.", "definitions": "A formula unit is that of the undoped host, TiO₂, with its share of any added or missing atoms. Energies have no zero-point or thermal part, and no surfaces. A cell's framework is the bonds of the cations on Ti's sites, up to 1.3 times each one's mean length. The cell counts as its phase while it keeps most of the ideal framework's bonds, gains few others, and keeps roughly its shape, so it may be tilted, distorted, or rebuilt around a dopant. Coordinations are Hoppe's effective ones.", "known_errors": ["Against measurements, where the first method is judged by marks that were set beforehand.", "The enthalpy from undoped rutile to anatase, brookite and α-PbO₂-type TiO₂, in r²SCAN+rVV10, PBEsol, the LDA and HSE06: 3 changes are off by 169%, 287%, 240% and 305% of their mean size (mark 50%); the sign is right in 0, 0, 0 and 0 of 3 (mark 100%). That misses.", "Every method here puts undoped anatase, brookite and α-PbO₂-type TiO₂ below rutile, though all three are measured to lie above it.", "In four cases, finer k-meshes moved these energies by up to 1.5 meV per formula unit (6% of that difference), and HSE06's by up to 4 meV (1% of that one).", "A doped cell is one arrangement, and not an average over them. So the arrangement, and the cell's shape, can decide the sign of a change, and of a trend with the share.", "The learned potential slightly favours polar forms. Of the first 135 cells that were searched again from another seed, two ended lower, by 1 and 4 meV per formula unit. "], "doubts": ["Some of these results are doubtful; see the notes after them."], "the anatase phase's energy over the rutile one's, in meV per formula unit": {"r²SCAN+rVV10": -11.5, "PBEsol": -69.5, "LDA": -30.7, "HSE06": -104.9, "methods_agree_on_the_sign": "yes"}, "the α-PbO₂-type phase's energy over the rutile one's, in meV per formula unit": {"r²SCAN+rVV10": 8.5, "PBEsol": 8.6, "LDA": -1.3, "HSE06": 32.4, "methods_agree_on_the_sign": "too close to tell"}, "the brookite phase's energy over the rutile one's, in meV per formula unit": {"r²SCAN+rVV10": -13.2, "PBEsol": -41.9, "LDA": -26.9, "HSE06": -49.4, "methods_agree_on_the_sign": "yes"}, "changes": {"from": "rutile TiO₂, stress-free", "the anatase phase's energy over the rutile one's, in meV per formula unit": {"r²SCAN+rVV10": -7.2, "PBEsol": -6.7, "LDA": 3.9, "HSE06": -13.6, "methods_agree_on_the_sign": "no"}, "the α-PbO₂-type phase's energy over the rutile one's, in meV per formula unit": {"r²SCAN+rVV10": 35.1, "PBEsol": 31.0, "LDA": 27.2, "HSE06": 38.6, "methods_agree_on_the_sign": "yes"}, "the brookite phase's energy over the rutile one's, in meV per formula unit": {"r²SCAN+rVV10": 2.5, "PBEsol": -0.6, "LDA": 4.5, "HSE06": -8.6, "methods_agree_on_the_sign": "no"}}, "each_phase_in_r²SCAN+rVV10": {"rutile": {"space_group": "P1", "a_b_c_A": [4.581, 4.581, 2.974], "volume_per_formula_unit_A3": 31.19, "mean_bond_A_and_coordination": {"Ga": [1.922, 4.9], "Ti": [1.94, 5.6]}, "framework's_bonds": {"ideal": 45, "lost": 0, "new": 0}, "largest_shift_from_an_ideal_site_A": 0.37, "HSE06_gap_eV": 3.69}, "anatase": {"space_group": "C2/m", "a_b_c_A": [3.59, 3.835, 10.115], "volume_per_formula_unit_A3": 34.65, "mean_bond_A_and_coordination": {"Ga": [1.904, 4.7], "Ti": [1.919, 5.4]}, "framework's_bonds": {"ideal": 45, "lost": 1, "new": 0}, "largest_shift_from_an_ideal_site_A": 1.24, "HSE06_gap_eV": 4.24}, "α-PbO₂-type": {"space_group": "P1", "a_b_c_A": [4.516, 5.477, 4.94], "volume_per_formula_unit_A3": 30.53, "mean_bond_A_and_coordination": {"Ti": [1.932, 5.4], "Ga": [1.921, 4.9]}, "framework's_bonds": {"ideal": 45, "lost": 0, "new": 0}, "largest_shift_from_an_ideal_site_A": 0.37, "HSE06_gap_eV": 4.16}, "brookite": {"space_group": "P1", "a_b_c_A": [9.193, 5.445, 5.153], "volume_per_formula_unit_A3": 32.2, "mean_bond_A_and_coordination": {"Ga": [1.885, 4.4], "Ti": [1.926, 5.4]}, "framework's_bonds": {"ideal": 45, "lost": 1, "new": 0}, "largest_shift_from_an_ideal_site_A": 0.45, "HSE06_gap_eV": 4.08}}, "notes_on_the_results": {"doubts": ["From some starts the learned potential relaxed the anatase cell into another structure, which it put about 9 meV per formula unit lower, so that cell is probably only metastable.", "The brookite cell ends in another form in PBEsol than in r²SCAN+rVV10 and the LDA, so their values are for different structures, in which some distances differ by about 0.9 Å or more, even at one volume.", "HSE06's energy for the brookite cell isn't for the form that r²SCAN+rVV10 kept, but for another of that functional's relaxed forms, which HSE06 puts 10 meV per formula unit lower."]}, "run_times": ["a search with the learned potential PET-MAD, 4 runs (23 atoms): 76 to 128 s each on 16 vCPUs (AMD EPYC, Intel Xeon).", "a search with the learned potential PET-MAD, 4 runs (23 atoms): 122 to 287 s each on 32 vCPUs (AMD EPYC, Intel Xeon).", "PBEsol relaxation in VASP, 26 runs (23 atoms): 57 to 576 s each on 16 vCPUs (AMD EPYC, Intel Xeon).", "PBEsol forces on displaced atoms in VASP, 12 runs (23 atoms): 584 to 1,395 s each on 16 vCPUs (AMD EPYC, Intel Xeon).", "r²SCAN+rVV10 relaxation in VASP, 9 runs (23 atoms): 376 to 1,376 s each on 16 vCPUs (AMD EPYC, Intel Xeon).", "PBEsol permittivity and Born charges by perturbation theory in VASP, 3 runs (23 atoms): 468 to 1,262 s each on 16 vCPUs (AMD EPYC, Intel Xeon).", "r²SCAN+rVV10 forces on displaced atoms in VASP, 12 runs (23 atoms): 464 to 1,233 s each on 16 vCPUs (AMD EPYC, Intel Xeon).", "r²SCAN+rVV10 forces on a crystal that slides across the grid in VASP, 4 runs (23 atoms): 253 to 981 s each on 16 vCPUs (AMD EPYC, Intel Xeon).", "LDA relaxation in VASP, 6 runs (23 atoms): 63 to 571 s each on 16 vCPUs (AMD EPYC, Intel Xeon).", "LDA forces on displaced atoms in VASP, 3 runs (23 atoms): 189 to 1,053 s each on 16 vCPUs (AMD EPYC).", "r²SCAN+rVV10 relaxation under constant forces in VASP, 4 runs (23 atoms): 1,519 to 1,946 s each on 16 vCPUs (AMD EPYC).", "PBEsol relaxation under constant forces in VASP, 2 runs (23 atoms): 437 to 706 s each on 16 vCPUs (AMD EPYC).", "LDA permittivity and Born charges by perturbation theory in VASP (23 atoms): 772 s on 16 vCPUs (AMD EPYC).", "LDA relaxation under constant forces in VASP, 2 runs (23 atoms): 279 to 398 s each on 16 vCPUs (AMD EPYC).", "r²SCAN+rVV10 levels on a fine mesh in VASP (23 atoms): 623 s on 16 vCPUs (AMD EPYC).", "PBEsol levels on a fine mesh in VASP, 6 runs (23 atoms): 160 to 422 s each on 16 vCPUs (AMD EPYC, Intel Xeon).", "LDA levels on a fine mesh in VASP (23 atoms): 305 s on 16 vCPUs (AMD EPYC).", "HSE06 single point in VASP, 5 runs (23 atoms): 615 to 884 s each on 32 vCPUs (AMD EPYC, Intel Xeon).", "dielectric-dependent hybrid single point in VASP (23 atoms): 634 s on 32 vCPUs (AMD EPYC).", "a relaxation with the learned potential PET-MAD (23 atoms): 46 s on 8 vCPUs (Intel Xeon)."]}